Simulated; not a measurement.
{"formula": "VFeAs2", "space_group": "Pmn2_1", "property": "a calculation that gave no result", "of": {"calculation": "magnetocrystalline anisotropy", "settings": {"functional": "r2SCAN", "self-consistent": false}}, "method": {"name": "magnetocrystalline anisotropy, for the crystal as relaxed in r²SCAN", "program": "dft"}, "notes": ["The remaining notes are on the crystal's structure and ground state.", "r²SCAN puts the magnetic metals Cr, Fe and Co too low in energy beside many of their compounds, so one that has been made can seem unstable, most of all where that element is among its competing phases.", "r²SCAN can give a metal moments that are too large, or that the real one lacks, and can choose the wrong order."], "structure": {"cell": {"a": 3.379, "b": 5.675, "c": 6.216}, "sites": [["V", "2a", 0, 0.2444, 0], ["Fe", "2a", 0, 0.7505, 0.1101], ["As", "2a", 0, 0.0578, 0.3779], ["As", "2a", 0, 0.5404, 0.7215]], "relaxed_in": "r²SCAN", "starting_structure": "a calculated one from the Open Quantum Materials Database"}, "ground_state": {"method": "r²SCAN", "program": "dft", "energy_above_hull_meV_per_atom": 26, "magnetic_order": "ferromagnetic"}, "notes_on_the_results": {"notes": ["The anisotropy is not settled, since the spins' response to spin–orbit coupling comes out unstable. An unstable response may be the method's fault, or the calculated collinear order may be no minimum."]}, "run_times": {"this_calculation": ["r²SCAN single point with force-theorem magnetic anisotropy, stopped by an error, 3 runs (8 atoms, 396 k-points, spin-polarised): 47 to 85 s each on 16 vCPUs (AMD EPYC), summing to 3.2 min."]}}